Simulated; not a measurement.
{"material": "Fd-3m TiW(100) [bcc (100)] on P2₁3 PdGa(100)", "family": "joints between two conductors", "design": {"substrate": "PdGa", "film": "TiW", "fit": 1}, "method": "One abrupt interface between two stoichiometric slabs in vacuum, at 0 K, with the film strained to the substrate. Indices are on the axes of each space group's standard setting. Each crystal was relaxed beforehand in r²SCAN+rVV10 in VASP. The learned potential PET-MAD ranked its faces and endings, and with D3 chose the arrangement, and but for magnetic metals and some other magnets set the film's thinning and inner displacements and each slab's far face, which DFT holds as they are. r²SCAN+rVV10 in our DFT code (PAW, 480 eV, dipole correction) relaxed up to 6 Å on each side of the interface, and the same atoms of each slab alone, for up to three pairs of endings. The values are those of the pair with the highest work of separation less the cost of its two cuts, which is the potential's less what the bare slabs gain in DFT.", "check_against_measurements": {"summary": "The works were compared with published values for 30 pairs. The 6 pairs of solid elements, whose values rest on estimated surface energies, were 0.27 J/m² off (root mean square), but the 24 of a metal on a carbide, nitride or boride, mostly measured as liquid drops and then raised by 28% (the median by which the solid metals' calculated surface energies exceed their liquids' measured surface tensions), were 1.3 J/m² too high on average, and their differences hardly beat predicting none (1.15 against 1.26 J/m²). The work functions of 41 faces, nearly all of elements, were 0.31 eV off, and 0.11 eV too low on average. Works between other compounds, and the distance, are unchecked. About a fifth of the library was added after this comparison: most of its magnets, ordered alloys and semimetals, every crystal of over 24 atoms, and those with Pr, Nd or a noble gas.", "properties": {"work of separation": {"bar": "missed, with an error in a change of 1.18 J/m², against a bar of 0.45 and 1.44 for predicting no change", "least_change_taken_as_resolved": "1.45 J/m²"}, "contact potential": {"bar": "missed, with an error in a change of 0.41 eV, against a bar of 0.30 and 0.82 for predicting no change", "least_change_taken_as_resolved": "0.45 eV"}}}, "warnings": ["TiW is a small ordered cell, which stands for a crystal whose mixed atoms are usually disordered.", "Nothing tests how far the two crystals would react in time, or whether this interface could be grown. Other faces, endings or oxygen contents can give very different values."], "caution": "Some of these results are doubtful; see the notes after them.", "substrate": {"formula": "PdGa", "space_group": "P2_13", "lattice_lengths_A": [4.889, 4.889, 4.889], "face": "(100)", "cells_in_the_ending": 1, "outer_planes_before_relaxing": "PdGa, PdGa at 1.0 Å, PdGa at 2.5 Å", "on_the_relaxed_bare_face": "each element's outermost atom lies at a depth of 0.0 Å for Ga and 0.0 Å for Pd", "bare_work_function_eV": 4.55}, "film": {"formula": "TiW", "space_group": "Fd-3m", "lattice_lengths_A": [6.341, 6.341, 6.341], "face": "(100)", "cells_in_the_ending": 1, "outer_planes_before_relaxing": "TiW, TiW at 1.6 Å", "on_the_relaxed_bare_face": "each element's outermost atom lies at a depth of 0.0 Å for Ti and 0.2 Å for W", "note": "The lattice lengths are the unstrained crystal's, and the bare levels the strained film's.", "bare_work_function_eV": 4.02}, "fit": "5 cells of TiW(100) on 4 of PdGa(100), with [031] along [010], in 95.6 Å² and 160 atoms; the film is strained by −2.5% and −2.5% in the plane and +3.1% along its normal", "values": {"work_of_separation_J_per_m2": 3.35, "shortest_distance_across_A": 2.55, "contact_potential_eV": -0.53}, "standard_errors": {}, "definitions": {"work_of_separation_J_per_m2": "The energy to part the interface into two relaxed slabs, with the film still strained.", "shortest_distance_across_A": "The shortest distance between an atom of the substrate and one of the film.", "contact_potential_eV": "The film's work function less the substrate's, on the bare faces that join."}, "search": ["the learned potential PET-MAD, with D3's dispersion, relaxed 32 placings, and has a work of separation of 3.72 J/m² for this one", "PdGa ends, before relaxing and in one cell of its face, in PdGa, PdGa at 1.0 Å, PdGa at 2.5 Å", "TiW ends, before relaxing and in one cell of its face, in TiW, TiW at 1.6 Å", "TiW's indices are on its ordered cell's axes, and its (100) is the (100) face of its parent bcc"], "other_endings": [], "bonding": "shortest distance across 2.55 Å (Ti–Pd, the film's atom first); contacts within 1.17 times their covalent radii and 0.7 Å of both atoms' shortest: Ti–Pd 11.5 per nm² at 2.55–3.22 Å, Ti–Ga 16.7 per nm² at 2.61–3.22 Å, W–Ga 15.7 per nm² at 2.64–3.24 Å, W–Pd 12.5 per nm² at 2.68–3.21 Å", "structure": {"cell_A": [[9.779, 0.0, 0.0], [0.0, 9.779, 0.0], [0.0, 0.0, 38.4]], "symbols": "Pd Ga Ga Pd Pd Ga Ga Pd Pd Ga Ga Pd Pd Ga Ga Pd Pd Ga Ga Pd Pd Ga Ga Pd Pd Ga Ga Pd Pd Ga Ga Pd Pd Ga Ga Pd Pd Ga Ga Pd Pd Ga Ga Pd Pd Ga Ga Pd Pd Ga Ga Pd Pd Ga Ga Pd Pd Ga Ga Pd Pd Ga Ga Pd Pd Ga Ga Pd Pd Ga Ga Pd Pd Ga Ga Pd Pd Ga Ga Pd Ti W Ti W Ti W Ti W Ti W Ti W Ti W Ti W Ti W Ti W Ti W Ti W Ti W Ti W Ti W Ti W Ti W Ti W Ti W Ti W Ti W Ti W Ti W Ti W Ti W Ti W Ti W Ti W Ti W Ti W Ti W Ti W Ti W Ti W Ti W Ti W Ti W Ti W Ti W Ti W", "substrate_atoms": 80, "positions_from_the_learned_potential_A": [[0.78, 4.26, 7.38], [1.67, 1.85, 7.33], [3.24, 4.17, 8.02], [4.15, 1.75, 8.23], [1.73, 0.76, 9.72], [0.75, 3.23, 9.71], [4.11, 0.78, 10.59], [3.15, 3.18, 10.66], [0.7, 4.19, 12.06], [1.68, 1.68, 12.14], [3.2, 4.16, 13.0], [4.18, 1.75, 13.03], [1.71, 0.69, 14.46], [0.76, 3.2, 14.51], [4.13, 0.57, 15.25], [3.22, 3.22, 15.37], [0.95, 4.17, 16.81], [1.79, 1.56, 16.77], [3.21, 3.34, 18.05], [5.25, 2.03, 16.86], [0.78, 9.15, 7.38], [1.67, 6.74, 7.33], [3.24, 9.06, 8.02], [4.15, 6.64, 8.23], [1.73, 5.65, 9.72], [0.75, 8.12, 9.71], [4.11, 5.67, 10.59], [3.15, 8.07, 10.66], [0.7, 9.08, 12.06], [1.68, 6.57, 12.14], [3.18, 8.94, 13.06], [4.17, 6.61, 13.13], [1.78, 5.66, 14.51], [0.81, 8.12, 14.63], [4.12, 5.65, 15.73], [3.09, 8.07, 15.81], [1.1, 9.22, 18.06], [2.23, 6.03, 18.12], [3.83, 0.12, 18.07], [4.64, 6.94, 18.04], [5.67, 4.26, 7.38], [6.56, 1.85, 7.33], [8.13, 4.17, 8.02], [9.04, 1.75, 8.23], [6.62, 0.76, 9.72], [5.64, 3.23, 9.71], [9.0, 0.78, 10.59], [8.04, 3.18, 10.66], [5.59, 4.19, 12.06], [6.57, 1.68, 12.14], [8.06, 4.06, 13.06], [9.06, 1.73, 13.13], [6.68, 0.77, 14.5], [5.7, 3.23, 14.66], [9.01, 0.77, 15.72], [7.98, 3.17, 15.85], [5.99, 4.28, 18.12], [7.11, 1.14, 18.14], [8.78, 5.04, 18.12], [9.53, 2.09, 18.11], [5.67, 9.15, 7.38], [6.56, 6.74, 7.33], [8.13, 9.06, 8.02], [9.04, 6.64, 8.23], [6.62, 5.65, 9.72], [5.64, 8.12, 9.71], [9.0, 5.67, 10.59], [8.04, 8.07, 10.66], [5.59, 9.08, 12.06], [6.57, 6.57, 12.14], [8.09, 9.06, 12.99], [9.06, 6.63, 13.03], [6.6, 5.58, 14.48], [5.64, 8.07, 14.51], [9.01, 5.44, 15.26], [8.09, 8.07, 15.33], [5.83, 9.08, 16.8], [6.72, 6.41, 16.82], [8.17, 8.34, 17.85], [0.37, 6.92, 16.84], [0.07, 2.19, 31.07], [3.0, 3.18, 30.81], [1.04, 4.15, 29.41], [2.02, 1.22, 29.4], [3.0, 3.17, 27.8], [0.06, 2.2, 27.76], [2.02, 1.22, 26.15], [1.04, 4.15, 26.15], [0.06, 2.2, 24.53], [3.0, 3.17, 24.52], [1.04, 4.15, 22.87], [2.02, 1.24, 22.89], [3.02, 3.16, 21.23], [0.05, 2.21, 21.28], [1.98, 1.28, 19.63], [1.07, 4.11, 19.71], [2.02, 6.1, 31.07], [4.96, 7.09, 30.81], [3.0, 8.06, 29.41], [3.98, 5.13, 29.4], [4.95, 7.09, 27.8], [2.02, 6.11, 27.76], [3.98, 5.13, 26.15], [3.0, 8.06, 26.15], [2.03, 6.1, 24.52], [4.95, 7.08, 24.53], [3.0, 8.06, 22.88], [3.99, 5.12, 22.89], [4.95, 7.09, 21.3], [2.02, 6.08, 21.25], [4.07, 5.14, 19.75], [2.93, 8.06, 19.78], [5.94, 4.15, 31.07], [8.87, 5.13, 30.81], [6.91, 6.11, 29.41], [7.89, 3.18, 29.4], [8.86, 5.13, 27.8], [5.93, 4.15, 27.76], [7.89, 3.17, 26.15], [6.91, 6.11, 26.15], [5.93, 4.14, 24.52], [8.87, 5.12, 24.53], [6.93, 6.11, 22.89], [7.88, 3.18, 22.88], [8.88, 5.14, 21.21], [5.95, 4.15, 21.28], [7.81, 3.17, 19.69], [6.95, 6.23, 19.73], [7.89, 8.06, 31.07], [1.05, 9.04, 30.81], [8.87, 0.24, 29.41], [0.07, 7.09, 29.4], [1.04, 9.04, 27.8], [7.89, 8.06, 27.76], [0.07, 7.08, 26.15], [8.87, 0.24, 26.15], [7.89, 8.06, 24.54], [1.05, 9.04, 24.53], [8.86, 0.25, 22.9], [0.08, 7.06, 22.92], [1.06, 9.05, 21.32], [7.9, 8.05, 21.34], [0.09, 7.15, 19.61], [8.87, 0.17, 19.85], [3.98, 0.24, 31.07], [6.91, 1.22, 30.81], [4.95, 2.2, 29.41], [5.93, 9.04, 29.4], [6.91, 1.22, 27.8], [3.98, 0.24, 27.76], [5.93, 9.04, 26.15], [4.95, 2.2, 26.15], [3.97, 0.24, 24.52], [6.9, 1.22, 24.53], [4.95, 2.18, 22.87], [5.92, 9.04, 22.91], [6.88, 1.18, 21.24], [3.97, 0.23, 21.22], [5.96, 8.9, 19.58], [4.99, 2.17, 19.71]], "relaxed_positions_A": [[0.78, 4.26, 7.38], [1.67, 1.85, 7.33], [3.24, 4.17, 8.02], [4.15, 1.75, 8.23], [1.73, 0.76, 9.72], [0.75, 3.23, 9.71], [4.11, 0.78, 10.59], [3.15, 3.18, 10.66], [0.7, 4.19, 12.06], [1.68, 1.68, 12.14], [3.21, 4.19, 12.99], [4.2, 1.78, 13.05], [1.72, 0.66, 14.46], [0.78, 3.19, 14.55], [4.14, 0.52, 15.23], [3.23, 3.26, 15.37], [0.98, 4.21, 16.85], [1.83, 1.59, 16.76], [3.21, 3.37, 18.07], [5.14, 2.01, 16.92], [0.78, 9.15, 7.38], [1.67, 6.74, 7.33], [3.24, 9.06, 8.02], [4.15, 6.64, 8.23], [1.73, 5.65, 9.72], [0.75, 8.12, 9.71], [4.11, 5.67, 10.59], [3.15, 8.07, 10.66], [0.7, 9.08, 12.06], [1.68, 6.57, 12.14], [3.19, 8.97, 13.02], [4.18, 6.63, 13.14], [1.8, 5.65, 14.52], [0.84, 8.09, 14.65], [4.14, 5.71, 15.74], [3.05, 8.07, 15.98], [1.07, 9.28, 17.98], [2.27, 6.08, 18.07], [3.79, 0.03, 18.05], [4.69, 6.95, 18.11], [5.67, 4.26, 7.38], [6.56, 1.85, 7.33], [8.13, 4.17, 8.02], [9.04, 1.75, 8.23], [6.62, 0.76, 9.72], [5.64, 3.23, 9.71], [9.0, 0.78, 10.59], [8.04, 3.18, 10.66], [5.59, 4.19, 12.06], [6.57, 1.68, 12.14], [8.07, 4.09, 13.03], [9.07, 1.75, 13.16], [6.69, 0.76, 14.51], [5.73, 3.2, 14.71], [9.02, 0.82, 15.74], [7.93, 3.2, 15.99], [5.98, 4.26, 18.14], [7.15, 1.21, 18.08], [8.77, 5.02, 18.16], [9.56, 2.12, 18.13], [5.67, 9.15, 7.38], [6.56, 6.74, 7.33], [8.13, 9.06, 8.02], [9.04, 6.64, 8.23], [6.62, 5.65, 9.72], [5.64, 8.12, 9.71], [9.0, 5.67, 10.59], [8.04, 8.07, 10.66], [5.59, 9.08, 12.06], [6.57, 6.57, 12.14], [8.1, 9.08, 12.99], [9.08, 6.65, 13.04], [6.61, 5.55, 14.49], [5.66, 8.05, 14.54], [9.02, 5.42, 15.26], [8.1, 8.09, 15.34], [5.86, 9.1, 16.81], [6.77, 6.39, 16.87], [8.2, 8.45, 17.84], [0.32, 6.93, 16.88], [0.08, 2.19, 31.1], [3.01, 3.18, 30.84], [1.05, 4.15, 29.44], [2.03, 1.22, 29.43], [3.01, 3.17, 27.82], [0.07, 2.2, 27.79], [2.03, 1.22, 26.18], [1.05, 4.15, 26.18], [0.07, 2.2, 24.56], [3.01, 3.17, 24.56], [1.05, 4.15, 22.87], [2.03, 1.23, 22.91], [3.02, 3.15, 21.25], [0.06, 2.22, 21.33], [1.97, 1.27, 19.64], [1.08, 4.12, 19.74], [2.03, 6.1, 31.1], [4.97, 7.09, 30.84], [3.01, 8.06, 29.44], [3.99, 5.13, 29.43], [4.96, 7.09, 27.82], [2.03, 6.11, 27.79], [3.99, 5.13, 26.18], [3.01, 8.06, 26.18], [2.03, 6.1, 24.55], [4.97, 7.08, 24.57], [3.01, 8.06, 22.89], [4.0, 5.12, 22.9], [4.96, 7.11, 21.31], [2.02, 6.09, 21.3], [4.08, 5.14, 19.79], [2.9, 8.06, 19.82], [5.95, 4.15, 31.1], [8.88, 5.13, 30.84], [6.92, 6.11, 29.44], [7.9, 3.17, 29.43], [8.87, 5.13, 27.82], [5.94, 4.15, 27.79], [7.9, 3.17, 26.18], [6.92, 6.11, 26.18], [5.94, 4.15, 24.56], [8.88, 5.13, 24.56], [6.94, 6.11, 22.9], [7.89, 3.19, 22.9], [8.9, 5.16, 21.22], [5.95, 4.16, 21.33], [7.81, 3.16, 19.75], [6.93, 6.22, 19.77], [7.9, 8.06, 31.1], [1.06, 9.04, 30.84], [8.88, 0.24, 29.44], [0.08, 7.09, 29.43], [1.05, 9.04, 27.82], [7.9, 8.06, 27.79], [0.08, 7.08, 26.18], [8.88, 0.24, 26.18], [7.9, 8.07, 24.56], [1.06, 9.04, 24.57], [8.87, 0.26, 22.91], [0.09, 7.07, 22.93], [1.06, 9.05, 21.37], [7.91, 8.06, 21.37], [0.11, 7.18, 19.59], [8.91, 0.2, 19.88], [3.99, 0.24, 31.1], [6.92, 1.22, 30.84], [4.96, 2.2, 29.44], [5.94, 9.04, 29.43], [6.92, 1.22, 27.82], [3.99, 0.24, 27.79], [5.94, 9.04, 26.18], [4.96, 2.19, 26.18], [3.98, 0.24, 24.54], [6.92, 1.22, 24.57], [4.96, 2.18, 22.88], [5.93, 9.05, 22.92], [6.88, 1.19, 21.29], [3.98, 0.22, 21.27], [6.01, 8.95, 19.56], [4.99, 2.16, 19.75]], "largest_force_eV_per_A": 0.051}, "notes_on_the_results": {"warnings": ["The joined cell has rearranged, moving an atom of Pd in PdGa by 1.6 Å, and another search could end elsewhere."]}, "run_times": ["structure search with the learned potential PET-MAD and D3 (160 atoms): 359 s on 16 vCPUs (AMD EPYC).", "r²SCAN+rVV10 relaxation of a slab in our DFT code, 3 runs (80 to 160 atoms): 129 to 540 s each on 16 vCPUs (AMD EPYC, Intel Xeon).", "r²SCAN+rVV10 single point of a slab in our DFT code (160 atoms): 476 s on 60 vCPUs (Intel Xeon).", "r²SCAN+rVV10 single point of a slab in our DFT code, 2 runs (80 atoms): 124 to 128 s each on 16 vCPUs (AMD EPYC)."]}